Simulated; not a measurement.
{"formula": "PuNBr", "space_group": "P4/nmm", "property": "band gap", "method": {"name": "HSE06, without phonons or spin–orbit coupling", "program": "dft", "known_error": "We have no test on such magnets, and in our tests on four magnetic dioxides of actinides HSE06 missed the measured gap by 0.3 eV on average."}, "notes": ["HSE06 with spin–orbit coupling isn't set up here for magnets.", "Spin–orbit coupling, which is left out, splits a partly filled f shell, and may change this gap markedly.", "The remaining notes are on the crystal's structure and ground state.", "A partly filled 5f shell has several states in r²SCAN, and a calculation can end in one that is up to 0.1 eV per atom above the lowest, with another gap and another ranking of the magnetic orders.", "r²SCAN puts the filled 5f levels of plutonium too high and the empty ones too low, so the real gap may be much wider than r²SCAN's, as it was by 1.5 to 2 eV in our tests of three dioxides.", "The ground state's two gaps alone don't show whether spin–orbit coupling has inverted the bands.", "r²SCAN+rVV10 can choose the wrong magnetic order, or give one to a crystal that really has none."], "caution": "Some of these results are doubtful; see the notes after them.", "values": {"band_gap_eV": 1.06, "gap_type": null, "least_direct_gap_eV": null, "band_gap_with_spin_orbit_eV": null}, "structure": {"origin_choice": 2, "cell": {"a": 3.886, "c": 7.967}, "sites": [["Pu", "2c", 0.25, 0.25, 0.1424], ["N", "2a", 0.75, 0.25, 0], ["Br", "2c", 0.25, 0.25, 0.6537]], "relaxed_in": "r²SCAN+rVV10", "starting_structure": "a calculated one from the Alexandria database"}, "ground_state": {"method": "r²SCAN+rVV10", "program": "dft", "energy_above_hull_meV_per_atom": 0, "band_gap_eV": 0.12, "band_gap_with_spin_orbit_eV": 0.06, "magnetic_order": "ferromagnetic"}, "notes_on_the_results": {"notes": ["Whether the gap is direct is left open, since the calculated cell, of 24 atoms, is nearly 4 copies of a smaller one, whose bands it folds together.", "HSE06's state is the lower of two that were found with the d or f orbitals filled differently, by 5 meV per atom.", "The remaining notes are on the crystal's structure and ground state.", "The ground state's moments on plutonium are the spins alone, without the orbital moments that spin–orbit coupling brings. The real moments on plutonium, and their order, may be quite different, or they may vanish.", "A distortion to a lower symmetry strains the crystal by up to 0.5% and shifts atoms by up to 0.02 Å, which is averaged out in the structure that is given."]}, "run_times": {"this_property": ["HSE06 single point with band energies, 2 runs (24 atoms, 16 k-points, bands at 4 k-points, spin-polarised): 52 to 72 min each on 16 vCPUs (AMD EPYC).", "PBEsol+U single point, 2 runs (24 atoms, 8 k-points, spin-polarised): 85 s to 2.4 min each on 4 vCPUs (Intel Xeon).", "PBEsol+U single point (24 atoms, 8 k-points, spin-polarised): 2.2 min on 16 vCPUs (AMD EPYC).", "PBEsol+U search for the lowest filling of the orbitals (24 atoms, 8 k-points, spin-polarised, light settings): 7.2 min on 16 vCPUs (AMD EPYC).", "Together these used 36 vCPU-hours."]}}